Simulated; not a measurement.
{"formula": "Ca2Pt3CuAs4", "space_group": "P-4m2", "property": "Bader charges", "method": {"name": "r²SCAN, with Bader's analysis of the density", "program": "our DFT code", "known_error": "In our tests on over 100 crystals, our DFT code's and VASP's mean charges of an element differed by 0.01 e in the median, and by about 0.3 e at most, in perchlorates, where our DFT code's match a calculation with all the electrons."}, "notes": ["Sites are numbered by element in the order of the structure's list, and are given only where an element's atoms differ by 0.05 e or more.", "A Bader charge is not an oxidation state: in a salt it's usually smaller, and in an alloy it also counts how the atoms share the space.", "Our own script averages the atoms' charges, and gives any maximum of the density on a bond between two like atoms of a non-metal or metalloid to those atoms.", "Electrons between the atoms, as in an electride, count as an atom's unless the density has a maximum there.", "The values leave out spin–orbit coupling."], "structure": {"cell": {"a": 4.312, "c": 10.18}, "sites": [["Ca", "2g", 0, 0.5, 0.2437], ["Pt", "1a", 0, 0, 0], ["Pt", "2g", 0, 0.5, 0.6261], ["Cu", "1b", 0.5, 0.5, 0], ["As", "1c", 0.5, 0.5, 0.5], ["As", "1d", 0, 0, 0.5], ["As", "2g", 0, 0.5, 0.8667]], "relaxed_in": "r²SCAN", "starting_structure": "a calculated one from the Alexandria database"}, "values": {"mean_charges_e": {"Ca": 1.47, "Pt": -0.83, "Cu": 0.18, "As": -0.16}, "charges_of_unlike_sites_e": {"Pt1": -0.77, "Pt2": -0.85, "As1": 0.07, "As2": 0.07, "As3": -0.39}, "mean_basin_volumes_Å3": {"Ca": 13.9, "Pt": 23.3, "Cu": 14.4, "As": 19.3}}, "ground_state": {"method": "r²SCAN", "program": "our DFT code", "energy_above_hull_meV_per_atom": 119, "magnetic_order": "none"}, "run_times": {"this_property": ["Our DFT code, r²SCAN single point with Bader charges (10 atoms, 486 k-points): 43 s on 4 vCPUs (AMD EPYC)."]}}